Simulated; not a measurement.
{"formula": "Y6Rh5In", "space_group": "Immm", "property": "electric field gradients and quadrupole couplings", "method": {"name": "r²SCAN", "program": "dft", "known_error": "In our tests on 74 crystals, 83 quadrupole couplings of various elements lay typically 10% from the measured ones, and within 25% four times in five, though small ones can be far off."}, "notes": ["The gradients are for atoms at rest. Vzz is the tensor's principal value of largest size. A coupling is the size of eQVzz/h, for the isotope's tabulated quadrupole moment Q (Stone, IAEA, INDC(NDS)-0833, 2021). A site's number counts its element's sites in the structure's order.", "Spin–orbit coupling is left out, which can move the gradients at and beside In. In our tests it moved some heavy elements' by next to nothing, and Bi's in Bi₂Se₃ by over half."], "caution": "Some of these results are doubtful; see the notes after them.", "values": {"sites": {"Y1": {"Vzz_1e21_V_per_m2": -1.15, "asymmetry": 0.3}, "Y2": {"Vzz_1e21_V_per_m2": 1.34, "asymmetry": 0.83}, "Rh1": {"Vzz_1e21_V_per_m2": 2.62, "asymmetry": 0.12}, "Rh2": {"Vzz_1e21_V_per_m2": -0.38, "asymmetry": 0.61}, "Rh3": {"Vzz_1e21_V_per_m2": -1.26, "asymmetry": 0.58}, "In": {"Vzz_1e21_V_per_m2": -2.12, "asymmetry": 0.11, "Vzz_axis": "along b", "isotope": "115In", "quadrupole_coupling_size_MHz": 39.5, "highest_NQR_line_MHz": 6.58}}}, "structure": {"cell": {"a": 4.889, "b": 7.024, "c": 14.663}, "sites": [["Y", "4g", 0, 0.2331, 0], ["Y", "8l", 0, 0.258, 0.3276], ["Rh", "2b", 0, 0.5, 0.5], ["Rh", "4i", 0, 0, 0.1682], ["Rh", "4j", 0.5, 0, 0.3379], ["In", "2c", 0.5, 0.5, 0]], "relaxed_in": "r²SCAN", "starting_structure": "a calculated one from the Alexandria database"}, "ground_state": {"method": "r²SCAN", "program": "dft", "energy_above_hull_meV_per_atom": 65, "magnetic_order": "none"}, "notes_on_the_results": {"notes": ["By Löwdin's projections, In's p orbital along the axis of Vzz holds 0.86 electrons, and the two across it 0.82 each on average. These counts move charge from anions to cations, so they compare only between sites with like neighbours, and to about 0.03 electron. In our tests an imbalance of under 0.2 electron followed the gradient poorly.", "At Y1, Y2, Rh1, Rh2 and Rh3, a coarser mesh of k-points may change the gradient by up to a quarter, or by 0.04 × 10²¹ V/m² where it is small.", "Where the asymmetry is near 1, Vzz's sign and axis say little."]}, "run_times": {"this_property": ["r²SCAN single point with electric field gradients, 2 runs (12 atoms): 13 s (960 k-points) and 14 s (360 k-points) on 16 vCPUs.", "r²SCAN single point (12 atoms, 360 k-points): 19 s on 16 vCPUs (Intel Xeon).", "Together these used 12 vCPU-minutes."]}}